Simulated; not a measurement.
{"material": "amorphous Sb₂₂Te₅₉Se₁₉", "family": "selector and phase-change alloys", "design": {"base": "Te", "second": "Sb", "second_percent": 22, "third": "Se", "third_percent": 19, "fourth": null, "fourth_percent": 0}, "nominal_atomic_percent": {"Sb": 22.0, "Se": 19.0, "Te": 59.0}, "method": "One cell of this glass. A learned potential (a NEP) made a melt of about 100 atoms at 1400 K. The DFT code then cooled it on r²SCAN+rVV10's own forces, from 1200 to 300 K at 14 K/ps under 0.3 GPa, at Γ, with large-core PAW datasets, a cutoff of 300 eV, a smearing of 0.15 eV, steps of 10 fs and a loose convergence of the electrons. It then relaxed the atoms and the volume at 0 K, with its usual datasets. One cell's values scatter about the glass's. The load was chosen to bring six trial glasses near their measured densities when a learned potential cooled them. So fast a quench leaves more disorder than a real glass has, and the composition may really crystallise or unmix. The DFT code calculated the cells in r²SCAN+rVV10 at Γ, without spin. A cell counts as relaxed if no force is over 0.15 eV/Å. A learned potential proposes how the ions follow a strain or a field, and directions in which it slides are pinned. That can leave one cell's modulus a fifth too high. The moduli are Voigt's averages, an upper bound. Neighbours are counted within 0.4 Å of the sum of their covalent radii but not across four-membered rings, and their means are over the atoms. The mean bond length averages each kind of bond's median. The formation energy is from the elements' crystals, in the same build and at the same cutoff but on their own k-meshes, with no correction. The electrons' responses are plain r²SCAN's. ε∞ and the Born charges are by perturbation theory, on a shifted 2×2×2 mesh. The spectrum is the DFT code's, of independent electrons on a 2×2×2 mesh, with the empty bands raised by HSE06's shift. Tauc's line is fitted where α is 100,000 to 400,000 per cm. The index is at 1550 nm, from that spectrum alone. The index leaves out the defects' absorption, below the Tauc gap or under 0.25 eV in r²SCAN. From that cut up to the foot of the range of Tauc's fit, or to 0.2 eV above the cut if that is higher, ε₂ is capped by a curve of Tauc's form, (1 − cut/E)², which is scaled to meet the spectrum there, so that ε₂ falls to zero with no step. That shape is a choice. The cut, and the share of ε₂ that the cap keeps, are the whole glass's. A nearly gapless cell's index can be a fifth from the others'. The gap between a cell's HSE06 levels is left out where its gap at Γ in r²SCAN+rVV10 is under 0.25 eV, as such a cell may have a lower state with spin.", "check_against_measurements": "None of these values has been checked against measurements.", "atoms_in_the_cell": {"Sb": 22, "Se": 19, "Te": 59}, "density_g_per_cm3": 5.519, "youngs_modulus_gpa": null, "mean_coordination": 2.36, "mean_bond_length_angstrom": 2.772, "formation_energy_ev_per_atom": 0.004, "refractive_index": 4.282, "tauc_gap_ev": 0.63, "bulk_modulus_gpa": null, "shear_modulus_gpa": null, "hse06_gap_between_levels_at_gamma_ev": null, "failures": ["It gave no response to a field. Its gap in r²SCAN is under 0.25 eV, at Γ or on a 2×2×2 mesh, which is too narrow for a response to a field."], "structure_relaxed_by_dft": {"cubic_cell_side_angstrom": 15.215, "positions_angstrom": {"Sb": [[5.814, 8.758, 5.547], [8.717, 3.245, 7.594], [13.47, 12.002, 6.759], [0.414, 10.31, 13.674], [10.16, 12.838, 9.1], [7.698, 12.467, 4.574], [1.575, 6.439, 4.608], [10.022, 11.831, 12.866], [10.132, 9.413, 3.801], [5.346, 5.545, 8.999], [14.594, 9.818, 1.757], [4.03, 9.628, 12.237], [2.252, 2.438, 1.092], [3.28, 10.449, 1.296], [2.665, 9.138, 8.09], [4.875, 1.983, 7.575], [14.018, 13.48, 10.062], [14.842, 13.914, 1.932], [10.709, 12.608, 1.788], [3.381, 1.763, 12.245], [11.568, 5.528, 10.302], [5.119, 12.097, 7.955]], "Se": [[3.816, 7.226, 6.728], [1.794, 7.429, 9.913], [8.681, 11.216, 10.701], [12.363, 7.125, 1.165], [13.253, 11.562, 14.004], [6.319, 3.896, 6.544], [1.637, 9.458, 3.047], [7.762, 14.566, 8.637], [10.463, 10.057, 1.272], [13.646, 11.841, 3.069], [8.194, 13.225, 1.124], [10.297, 12.686, 4.415], [4.92, 9.857, 9.286], [3.778, 3.495, 9.375], [1.45, 11.981, 0.268], [7.455, 10.171, 3.413], [15.059, 1.572, 0.802], [9.453, 6.891, 3.704], [12.621, 14.371, 8.05]], "Te": [[11.436, 2.726, 9.699], [0.761, 12.575, 8.022], [15.199, 0.738, 10.81], [2.451, 4.188, 14.131], [4.563, 13.918, 4.362], [14.921, 9.338, 5.94], [6.058, 2.131, 12.937], [1.6, 11.48, 11.497], [10.534, 3.061, 4.532], [12.997, 15.201, 3.725], [11.107, 14.134, 11.458], [8.663, 6.758, 6.294], [7.751, 11.28, 7.155], [14.408, 2.356, 3.535], [12.371, 10.6, 8.968], [11.983, 2.105, 13.396], [1.802, 14.157, 4.479], [9.026, 14.163, 14.048], [14.416, 7.267, 7.698], [3.966, 5.326, 3.539], [5.568, 3.518, 0.073], [12.972, 3.498, 5.829], [2.893, 0.069, 14.599], [8.896, 6.638, 9.543], [14.538, 7.241, 13.022], [10.461, 8.891, 7.443], [14.099, 2.354, 8.866], [3.928, 14.744, 10.399], [3.796, 6.607, 11.264], [13.144, 4.754, 1.909], [14.694, 4.981, 11.315], [7.728, 6.602, 1.242], [5.391, 0.927, 2.899], [13.153, 8.108, 3.509], [12.346, 8.55, 12.004], [0.662, 5.232, 2.118], [7.377, 4.707, 10.909], [3.878, 10.881, 5.594], [7.661, 1.756, 9.77], [10.214, 7.645, 13.524], [13.593, 14.014, 14.573], [8.348, 2.299, 0.642], [10.552, 4.899, 12.959], [1.149, 4.531, 6.691], [1.405, 0.018, 6.982], [5.066, 7.788, 2.942], [9.373, 1.03, 6.032], [6.382, 13.419, 10.729], [5.179, 12.105, 13.404], [2.703, 2.502, 5.612], [11.888, 6.487, 6.768], [11.321, 1.67, 0.738], [14.796, 3.328, 13.583], [9.792, 4.65, 0.97], [7.256, 10.594, 14.525], [6.895, 8.644, 12.539], [2.967, 8.381, 14.633], [6.283, 6.191, 14.087], [5.368, 14.711, 0.549]]}}, "notes_on_the_results": {"why_null": "Values of hse06_gap_between_levels_at_gamma_ev that aren't known to be sound are left out. Values of youngs_modulus_gpa, bulk_modulus_gpa and shear_modulus_gpa that aren't known to be sound are left out."}, "run_times": ["melt and quench on a learned NEP in LAMMPS, and an anneal on PET-MAD-S 1.6, of which only 4 hot melts are used here, 6 runs (100 atoms): 674 to 760 s each on 4 vCPUs (Intel Xeon).", "r²SCAN+rVV10 dynamics in the DFT code, for one of a quench's four stages, 16 runs (100 atoms): 169 to 309 s each on one H100.", "r²SCAN+rVV10 relaxation, 4 runs (100 atoms): 95 to 129 s each on 8 vCPUs (AMD EPYC).", "r²SCAN optical spectrum and HSE06 levels in the DFT code, 4 runs (100 atoms): 142 to 420 s each on 16 vCPUs (AMD EPYC, Intel Xeon).", "r²SCAN+rVV10 elastic constants in the DFT code, with the ions' moves proposed by the learned potential PET-MAD-S 1.6, 4 runs (100 atoms): 246 to 499 s each on 16 vCPUs (AMD EPYC, Intel Xeon).", "r²SCAN response to a field in the DFT code, 3 runs (100 atoms): 26 to 38 s each on one H100.", "r²SCAN+rVV10 force constants in the DFT code, along moves proposed by the learned potential PET-MAD-S 1.6, 3 runs (100 atoms): 184 to 264 s each on 16 vCPUs (AMD EPYC, Intel Xeon)."]}